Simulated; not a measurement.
{"formula": "Cs3CeAc2O6", "space_group": "C2/m", "property": "relaxed structure and formation energy", "method": {"name": "r²SCAN+U (U = 1 eV on Ce)", "program": "dft", "known_error": "On oxides and halides of Ce and uranium in our tests, it missed measured formation enthalpies by 0.04 eV per atom on average."}, "notes": ["A learned potential took the relaxation's first steps, and DFT finished it. No distortion of lower symmetry was looked for, except any that an order of spins or orbitals brings, so the crystal may be unstable against one.", "The values with spin–orbit coupling rest on a further run, with no atom moved and the spins started along c. All the others leave it out.", "The hull is built from a list of measured and predicted phases of these elements, in the same method. Most of those were relaxed by a learned potential and then loosely by DFT, which in a few left the potential's cell as it was.", "The energies of the metals with a U, and of O₂, F₂ and Cl₂, each have a shift that is fitted to measured formation enthalpies.", "A label such as Cs1 counts that element's sites, in the structure's order.", "The formation energy is relative to bcc Cs, Ce's fitted energy, fcc Ac and O₂'s fitted energy.", "Our list of phases has no other structure of this formula, so none was compared.", "Actinium has no stable isotope, so this crystal is radioactive.", "The electrons with a U may settle in several states, and this is the lowest that a search found in this cell. The moment on Ce is the spin alone, without the orbital moment, which opposes the spin and is usually larger.", "The formation energy isn't corrected for spin–orbit coupling.", "In our tests on UO₂, CeO₂ and CeF₃, the gap in r²SCAN+U was about 1 to 3 eV too narrow (against the measured gaps in Chen and Kaltsoyannis, J. Phys. Chem. C 126, 11426, 2022; Lukens et al., Chemical Science, 2023; and Itoh et al., Journal of Luminescence, 2009).", "r²SCAN+U can choose the wrong magnetic order, or give one to a crystal that really has none."], "caution": "Some of these results are doubtful; see the notes after them.", "structure": {"cell": {"a": 6.649, "b": 11.515, "c": 7.271, "beta": 107.69}, "sites": [["Cs", "2a", 0, 0, 0], ["Cs", "4g", 0, 0.3355, 0], ["Ce", "2d", 0, 0.5, 0.5], ["Ac", "4h", 0, 0.1668, 0.5], ["O", "4i", 0.2355, 0, 0.6737], ["O", "8j", 0.2184, 0.3391, 0.6728]], "relaxed_in": "r²SCAN+U (U = 1 eV on Ce)", "before_relaxation": {"source": "a calculated one from the Alexandria database", "space_group": "C2/m", "cell": {"a": 6.658, "b": 11.533, "c": 7.33, "beta": 107.58}, "sites": [["Cs", "2a", 0, 0, 0], ["Cs", "4g", 0, 0.3353, 0], ["Ce", "2d", 0, 0.5, 0.5], ["Ac", "4h", 0, 0.1668, 0.5], ["O", "4i", 0.2397, 0, 0.6682], ["O", "8j", 0.2137, 0.342, 0.6669]]}}, "values": {"formation_energy_eV_per_atom": -2.834, "energy_above_hull_meV_per_atom": 6, "band_gap_eV": 0.33, "gap_is_direct": false, "least_direct_gap_eV": 0.35, "density_g_per_cm3": 6.82, "volume_Å3_per_atom": 22.1, "magnetic_order": "ferromagnetic", "kind_of_order_is_decided_in_this_method": false, "net_moment_μB_per_formula_unit": 1.0, "band_gap_with_spin_orbit_eV": 0.31, "dimensions_of_bonding": 3, "is_polar": false, "nearest_neighbours_Å": {"Ce–O": 2.45, "Ac–O": 2.55, "Cs–O": 3.13}, "neighbours": {"Cs1": "6 O (4 at 3.15 and 2 at 3.22 Å)", "Cs2": "6 O (2 at 3.13, 2 at 3.14 and 2 at 3.24 Å)", "Ce": "6 O (4 at 2.45 and 2 at 2.46 Å) [CeO₆ octahedron, angles 82 to 98°]", "Ac": "6 O (4 at 2.55 and 2 at 2.56 Å) [AcO₆ octahedron, angles 78 to 100°]", "O1": "1 Ce at 2.46 Å, 2 Ac at 2.56 Å and 3 Cs (2 at 3.13 and 1 at 3.22 Å)", "O2": "1 Ce at 2.45 Å, 2 Ac at 2.55 Å and 3 Cs (1 at 3.14, 1 at 3.15 and 1 at 3.24 Å)"}, "shortest_distances_of_other_pairs_Å": {"Cs–Cs": 3.79, "Ce–Ac": 3.84, "Ac–Ac": 3.84}, "lowest_mixture_of_other_formulas": [{"formula": "CsAcO2", "space_group": "P6_3/mmc", "share_of_atoms": 0.667, "formation_energy_eV_per_atom": -2.808, "structure_is_by_analogy": true}, {"formula": "CsCeO2", "space_group": "P6_3/mmc", "share_of_atoms": 0.333, "formation_energy_eV_per_atom": -2.904, "structure_is_by_analogy": true}], "energy_above_that_mixture_meV_per_atom": 6}, "notes_on_the_results": {"notes": ["The lowest orders that were compared lie within 1 meV per magnetic atom of each other, so in this method the crystal would order only below about 10 K, if at all, unless other pairs of spins couple more strongly.", "Through its 6 O, Ce shares edges with 6 Ac. Through its 6 O, Ac shares edges with 3 Ce and 3 Ac. That count leaves out Cs.", "The magnetic order is undecided, since the lowest states are too close to rank with confidence.", "Occupations of the f shells' natural orbitals, out of 1 for each spin, with U = 1 eV on Ce: Ce, majority 0.97, 0.05, 0.03 × 2, 0.01 × 3 and minority 0.03, 0.02 × 2, 0.01 × 3, 0.00.", "The band gap is indirect, from Γ to the zone-boundary point k = (0, 1, 0). Both edges of the gap belong to the majority spin. The least direct gap within one spin lies at the zone-boundary point k = (0, 1, 0). Here k is in the reciprocal axes of the conventional cell.", "Spin–orbit coupling changes the gap by at most a third, and on average narrows the direct gaps by under a third of the least one, so the bands are taken not to be inverted by it."]}, "run_times": {"relaxation_and_ground_state": ["The learned potential PET-MAD, first guess at the structure, which DFT may not use (12 atoms): 12 s on 4 vCPUs (AMD EPYC).", "r²SCAN+U single point, 7 runs (12 atoms): from 27 s (3×3×3 k-mesh, spin-polarised, light settings) to 76 s (84 k-points, spin-polarised, light settings) on 4 vCPUs (Intel Xeon), summing to 6.1 min.", "r²SCAN+U single point, 10 runs (spin-polarised): from 22 s (24 atoms, 42 k-points, light settings) to 87 s (12 atoms, 192 k-points) on 16 vCPUs (Intel Xeon), summing to 7.4 min.", "r²SCAN+U search for the lowest filling of the orbitals, 2 runs (12 atoms, 12 k-points, spin-polarised, light settings): 27 to 30 s each on 4 vCPUs (Intel Xeon).", "r²SCAN+U relaxation (12 atoms, 180 k-points, spin-polarised, 6 steps): 4.1 min on 16 vCPUs (Intel Xeon).", "r²SCAN+U single point with band energies, 2 runs (12 atoms, 192 k-points, spin-polarised): 50 s (bands at 18 k-points) and 87 s (bands at 150 k-points) on 16 vCPUs (Intel Xeon).", "r²SCAN+U single point with band energies (12 atoms, 48 k-points, bands at 13 k-points, spin-polarised): 95 s on 4 vCPUs (Intel Xeon).", "r²SCAN+U+SOC single point with band energies, 2 runs (12 atoms, 48 k-points): 3.0 min (bands at 13 k-points) and 7.1 min (with a search for the band edges over many further k-points) on 16 vCPUs (Intel Xeon).", "Together these used 6.9 vCPU-hours."]}}